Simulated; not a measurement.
{"formula": "K2GePoO6", "space_group": "R3", "property": "relaxed structure and formation energy", "method": {"name": "r²SCAN", "program": "our DFT code", "known_error": "On oxides and halides in our tests, it missed measured formation enthalpies by 0.07 eV per atom and volumes by 1% on average."}, "notes": ["A learned potential took the relaxation's first steps, and DFT finished it. No distortion of lower symmetry was looked for, except any that an order of spins or orbitals brings, so the crystal may be unstable against one.", "The values with spin–orbit coupling rest on a further run, with no atom moved. All the others leave it out. In our tests on six compounds, our DFT code and VASP differed by 0.01 eV per atom on average in the coupling's effect on the formation energy.", "The hull is built from a list of measured and predicted phases of these elements, in the same method. Most of those were relaxed by a learned potential and then loosely by DFT, which in a few left the potential's cell as it was.", "Without spin–orbit coupling, which lowers free atoms of Tl, Pb, Bi and Po, the cohesive energy is too high.", "The density takes Po's mass number as 209.", "A label such as K1 counts that element's sites, in the structure's order.", "Our list of phases has no other structure of this formula, so none was compared.", "Nearly all the compounds of Po from which the hull is built are copies of like elements' compounds, so a missing competing phase is likelier than usual.", "Polonium has no stable isotope, so this crystal is radioactive."], "caution": "Some of these results are doubtful; see the notes after them.", "values": {"formation_energy_eV_per_atom": -1.448, "energy_above_hull_meV_per_atom": 42, "cohesive_energy_eV_per_atom": 3.93, "band_gap_eV": 1.95, "gap_is_direct": false, "least_direct_gap_eV": 2.1, "density_g_per_cm3": 5.01, "volume_Å3_per_atom": 15.12, "magnetic_order": "none", "formation_energy_with_spin_orbit_eV_per_atom": -1.377, "band_gap_with_spin_orbit_eV": 1.98, "least_direct_gap_with_spin_orbit_eV": 2.13, "dimensions_of_bonding": 3, "is_polar": true, "nearest_neighbours_Å": {"Ge–O": 1.91, "Po–O": 2.05, "K–O": 2.58}, "neighbours": {"K1": "6 O (3 at 2.58 and 3 at 2.91 Å) [3 more O at 3.56 Å]", "K2": "6 O (3 at 2.59 and 3 at 2.84 Å) [3 more O at 3.52 Å]", "Ge": "6 O (3 at 1.91 and 3 at 1.94 Å) [GeO₆ octahedron, angles 82 to 103°]", "Po": "6 O (3 at 2.05 and 3 at 2.07 Å) [PoO₆ octahedron, angles 75 to 103°]", "O1": "1 Ge at 1.91 Å, 1 Po at 2.07 Å (Ge–O–Po 102°) and 2 K at 2.59 and 2.91 Å", "O2": "1 Ge at 1.94 Å, 1 Po at 2.05 Å (Ge–O–Po 101°) and 2 K at 2.58 and 2.84 Å"}, "shortest_distances_of_other_pairs_Å": {"Ge–Po": 3.09, "K–K": 3.22, "K–Po": 3.56, "K–Ge": 3.57}, "lowest_mixture_of_other_formulas": [{"formula": "K2GeO3", "space_group": "Cmce", "share_of_atoms": 0.6, "formation_energy_eV_per_atom": -1.932, "structure_is_by_analogy": true}, {"formula": "PoO2", "space_group": "Pbca", "share_of_atoms": 0.3, "formation_energy_eV_per_atom": -1.09, "structure_is_by_analogy": true}, {"formula": "O2", "space_group": "C2/m", "share_of_atoms": 0.1, "formation_energy_eV_per_atom": -0.028, "structure_is_from": "the Materials Project"}], "energy_above_that_mixture_meV_per_atom": 42}, "structure": {"cell": {"a": 5.344, "c": 18.341}, "sites": [["K", "3a", 0, 0, 0], ["K", "3a", 0, 0, 0.2837], ["Ge", "3a", 0, 0, 0.4783], ["Po", "3a", 0, 0, 0.806], ["O", "9b", 0.0139, 0.4074, 0.2041], ["O", "9b", 0.0238, 0.6171, 0.0803]], "relaxed_in": "r²SCAN", "before_relaxation": {"source": "a guess, made by putting other elements into another crystal's structure, with its cell estimated from like compounds, by learned potentials and a fit to DFT's volumes", "space_group": "R3", "cell": {"a": 5.354, "c": 18.443}, "sites": [["K", "3a", 0, 0, 0], ["K", "3a", 0, 0, 0.2806], ["Ge", "3a", 0, 0, 0.4764], ["Po", "3a", 0, 0, 0.8039], ["O", "9b", 0.015, 0.4098, 0.2019], ["O", "9b", 0.0268, 0.6173, 0.0789]]}}, "notes_on_the_results": {"notes": ["Through its 6 O, Ge shares edges with 3 Po. Through its 6 O, Po shares edges with 3 Ge. That count leaves out K.", "The formation energy is relative to bcc K, diamond Ge, simple cubic Po and O₂ molecules.", "The PoO₂ in the mixture lies 73 meV per atom below a measured form, which is in space group Fm-3m (COD 1534201).", "The relaxed crystal is itself among the listed phases, one built by analogy with a form of K₂GeTeO₆.", "No moments survive from a start with parallel spins.", "The band gap is indirect, from a point near k = (0.12, 0.18, 0.8) to Γ. The least direct gap lies at Γ. Here k is in the reciprocal axes of the conventional cell.", "Spin–orbit coupling narrows the gap in r²SCAN little, if at all. In our tests on such compounds of Pb, Bi or Po, that gap was typically 20 to 30% narrower than HSE06's, which may itself be too wide."]}, "run_times": {"relaxation_and_ground_state": ["The learned potential PET-MAD, first guess at the structure, which DFT may not use (10 atoms): 8 s on 4 vCPUs (AMD EPYC).", "Our DFT code, r²SCAN single point, 3 runs (10 atoms): from 9 s (50 k-points) to 51 s (81 k-points, spin-polarised) on 4 vCPUs (Intel Xeon), summing to 78 s.", "Our DFT code, r²SCAN relaxation (10 atoms, 81 k-points, 9 steps): 69 s on 4 vCPUs (Intel Xeon).", "Our DFT code, r²SCAN single point with band energies, 3 runs (10 atoms, 81 k-points): from 14 s (bands at 19 k-points) to 43 s (bands at 89 k-points) on 4 vCPUs (Intel Xeon), summing to 82 s.", "Our DFT code, r²SCAN+SOC single point with band energies (10 atoms, 50 k-points, bands at 10 k-points): 61 s on 4 vCPUs (Intel Xeon).", "Together these used 20 vCPU-minutes."]}}